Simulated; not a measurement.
{"formula": "Li2La3CmSb2O12", "space_group": "P1", "property": "relaxed structure and formation energy", "method": {"name": "r²SCAN", "program": "dft", "known_error": "On compounds of Pa to Cm in our tests, with or without rVV10, it missed over 50 measured formation enthalpies by 0.07 to 0.08 eV per atom and 147 volumes by 2.2% on average."}, "notes": ["DFT took every step of the relaxation. No distortion of lower symmetry was looked for, except any that an order of spins or orbitals brings, so the crystal may be unstable against one.", "The values with spin–orbit coupling rest on a further run, with no atom moved and the spins started along c. All the others leave it out. With Pa to Cm we haven't tested the coupling's effect on the formation energy against measurement, and it can differ much between functionals and between programs.", "The hull is built from a list of measured and predicted phases of these elements, in the same method. Most of those were relaxed by a learned potential and then loosely by DFT, which in a few left the potential's cell as it was.", "In our tests the cohesive energies of Th to Cm missed by up to 1 eV per atom.", "The density takes Cm's mass number as 247.", "A label such as Li1 counts that element's sites, in the structure's order.", "Our list of phases has no other structure of this formula, so none was compared.", "Nearly all the compounds of Cm from which the hull is built are copies of like elements' compounds, so a missing competing phase is likelier than usual.", "Curium has no stable isotope, so this crystal is radioactive.", "The gap in r²SCAN is typically 20 to 30% too narrow, by our tests.", "With spin–orbit coupling a gap in r²SCAN is usually too narrow, so it needn't be nearer the real one than the gap without.", "r²SCAN can choose the wrong magnetic order, or give one to a crystal that really has none."], "caution": "Some of these results are doubtful; see the notes after them.", "values": {"formation_energy_eV_per_atom": -2.832, "energy_above_hull_meV_per_atom": 3, "cohesive_energy_eV_per_atom": 5.73, "band_gap_eV": 4.28, "gap_is_direct": false, "least_direct_gap_eV": 4.39, "density_g_per_cm3": 7.23, "volume_Å3_per_atom": 12.78, "magnetic_order": "ferromagnetic", "kind_of_order_is_decided_in_this_method": false, "net_moment_μB_per_formula_unit": 7.0, "formation_energy_with_spin_orbit_eV_per_atom": -2.824, "band_gap_with_spin_orbit_eV": 3.64, "dimensions_of_bonding": 3, "is_polar": true, "nearest_neighbours_Å": {"Sb–O": 1.98, "Li–O": 2.1, "Cm–O": 2.34, "La–O": 2.4}, "neighbours": {"Li1 and Li2": "6 O at 2.10 to 2.23 Å [LiO₆ octahedron, angles 87 to 94°]", "La1, La2 and La3": "8 O at 2.40 to 2.86 Å [more O from 3.26 Å]", "Cm": "8 O at 2.34 to 2.84 Å [1 more O at 3.33 Å]", "Sb1 and Sb2": "6 O at 1.98 to 2.00 Å [SbO₆ octahedron]", "O1 and O6": "1 Sb at 1.98 Å, 1 Li at 2.10 to 2.12 Å, 1 Cm at 2.34 to 2.41 Å and 1 La at 2.40 to 2.52 Å", "O2": "1 Sb at 1.99 Å, 1 Li at 2.13 Å and 3 La (1 at 2.42, 1 at 2.70 and 1 at 2.83 Å)", "O3": "1 Sb at 1.98 Å, 1 Li at 2.14 Å and 3 La (1 at 2.42, 1 at 2.71 and 1 at 2.75 Å)", "O4 and O5": "1 Sb at 1.98 to 2.00 Å, 1 Li at 2.13 to 2.16 Å, 2 La at 2.42 to 2.68 Å and 1 Cm at 2.76 to 2.84 Å", "O7 and O12": "1 Sb at 1.99 Å, 1 Li at 2.18 Å and 2 La at 2.40 to 2.51 Å", "O8 and O9": "1 Sb at 1.99 to 2.00 Å, 1 Li at 2.19 to 2.23 Å, 1 Cm at 2.39 Å and 2 La at 2.64 to 2.84 Å", "O10 and O11": "1 Sb at 1.98 to 1.99 Å, 1 Li at 2.16 to 2.19 Å, 2 La (1 at 2.43 to 2.44 and 1 at 2.81 to 2.86 Å) and 1 Cm at 2.59 to 2.62 Å"}, "shortest_distances_of_other_pairs_Å": {"Li–Cm": 3.21, "Cm–Sb": 3.24, "Li–La": 3.25, "La–Sb": 3.26, "La–Cm": 3.88, "La–La": 3.9, "Li–Sb": 3.93}, "lowest_mixture_of_other_formulas": [{"formula": "LiLa2SbO6", "space_group": "P2_1/c", "share_of_atoms": 0.75, "formation_energy_eV_per_atom": -2.866, "structure_is_from": "the Materials Project"}, {"formula": "Cm3SbO7", "space_group": "Cmcm", "share_of_atoms": 0.183, "formation_energy_eV_per_atom": -3.004, "structure_is_by_analogy": true}, {"formula": "Li3SbO4", "space_group": "P2/c", "share_of_atoms": 0.067, "formation_energy_eV_per_atom": -2.022, "structure_is_from": "the Materials Project"}], "energy_above_that_mixture_meV_per_atom": 3}, "structure": {"cell": {"a": 5.59, "b": 5.75, "c": 7.955, "alpha": 90.01, "beta": 90.41, "gamma": 90.24}, "sites": [["Li", "1a", 0, 0, 0], ["Li", "1a", 0.49, 0.4997, 0.507], ["La", "1a", 0.0062, 0.5514, 0.2531], ["La", "1a", 0.4838, 0.0487, 0.2531], ["La", "1a", 0.9818, 0.4528, 0.7553], ["Cm", "1a", 0.5106, 0.9452, 0.7509], ["Sb", "1a", -0.0026, 0.003, 0.5063], ["Sb", "1a", 0.4915, 0.5014, 1.0015], ["O", "1a", 0.1009, 0.0306, 0.7447], ["O", "1a", 0.1855, 0.2881, 0.4541], ["O", "1a", 0.204, 0.31, 0.0474], ["O", "1a", 0.281, 0.8084, 0.4594], ["O", "1a", 0.3003, 0.7844, 0.0534], ["O", "1a", 0.4033, 0.5383, 0.7615], ["O", "1a", 0.584, 0.4728, 0.2423], ["O", "1a", 0.6777, 0.2156, 0.9486], ["O", "1a", 0.7103, 0.1932, 0.556], ["O", "1a", 0.7752, 0.7, 0.9568], ["O", "1a", 0.8006, 0.7226, 0.5573], ["O", "1a", 0.9054, 0.9761, 0.2652]], "relaxed_in": "r²SCAN", "before_relaxation": {"source": "a guess, made by putting other elements into another crystal's structure, with its cell estimated from like compounds, by learned potentials and a fit to DFT's volumes", "space_group": "P1", "cell": {"a": 5.586, "b": 5.72, "c": 7.968, "alpha": 90, "beta": 90.35, "gamma": 90.11}, "sites": [["Li", "1a", 0, 0, 0], ["Li", "1a", 0.4982, 0.499, 0.5027], ["La", "1a", 0.0129, 0.5459, 0.2501], ["La", "1a", 0.4863, 0.0439, 0.2521], ["La", "1a", 0.9862, 0.4541, 0.7527], ["Cm", "1a", 0.5156, 0.9468, 0.7494], ["Sb", "1a", 0.0003, 0.0004, 0.5031], ["Sb", "1a", 0.4978, 0.4996, 0.9997], ["O", "1a", 0.1049, 0.0325, 0.7407], ["O", "1a", 0.1914, 0.2845, 0.448], ["O", "1a", 0.2131, 0.3039, 0.0498], ["O", "1a", 0.2823, 0.8033, 0.4539], ["O", "1a", 0.3049, 0.782, 0.0543], ["O", "1a", 0.4019, 0.5372, 0.7615], ["O", "1a", 0.596, 0.4679, 0.2393], ["O", "1a", 0.6886, 0.2156, 0.945], ["O", "1a", 0.7153, 0.195, 0.5543], ["O", "1a", 0.7794, 0.7, 0.9504], ["O", "1a", 0.8017, 0.7207, 0.5582], ["O", "1a", 0.9029, 0.9686, 0.2638]]}}, "notes_on_the_results": {"notes": ["The lowest orders that were compared lie within 1 meV per magnetic atom of each other, so in this method the crystal would order only below about 10 K, if at all, unless other pairs of spins couple more strongly.", "Through its 6 O, Li1 shares faces with 2 La, edges with 2 La and 2 Cm, and corners with 2 La and 6 Sb. Through its 6 O, Li2 shares faces with 1 La and 1 Cm, edges with 4 La, and corners with 1 La, 1 Cm and 6 Sb. Through its 8 O, La1 shares faces with 1 Li and 1 Sb, edges with 2 Li, 4 La and 2 Sb, and corners with 1 Li, 2 La, 4 Cm and 1 Sb. Through its 8 O, La2 shares faces with 1 Li and 1 Sb, edges with 2 Li, 2 La, 2 Cm and 2 Sb, and corners with 1 Li, 6 La and 1 Sb. Through its 8 O, La3 shares faces with 1 Li and 1 Sb, edges with 2 Li, 2 La, 2 Cm and 2 Sb, and corners with 1 Li, 4 La, 2 Cm and 1 Sb. Through its 8 O, Cm shares faces with 1 Li and 1 Sb, edges with 2 Li, 4 La and 2 Sb, and corners with 1 Li, 6 La and 1 Sb. Through its 6 O, Sb1 shares faces with 2 La, edges with 2 La and 2 Cm, and corners with 6 Li and 2 La. Through its 6 O, Sb2 shares faces with 1 La and 1 Cm, edges with 4 La, and corners with 6 Li, 1 La and 1 Cm.", "The formation energy is relative to bcc Li, double hcp La, antiferromagnetic distorted double hcp Cm, rhombohedral Sb and O₂ molecules.", "The relaxed crystal is itself among the listed phases, one built by analogy with a form of Li₂La₃NdSb₂O₁₂.", "The magnetic order is undecided, since the lowest states are too close to rank with confidence.", "The gap depends on the order: in r²SCAN and on the same k-points, another state, with opposed spins and no net moment, has a gap that is 0.07 eV wider.", "The band gap runs from the top of the valence bands at the zone-boundary point k = (0.5, 0, −0.5) in the majority spin to the bottom of the conduction bands at Γ in the other. The least direct gap within one spin lies at Γ. Here k is in the reciprocal axes of the conventional cell."]}, "run_times": {"relaxation_and_ground_state": ["r²SCAN single point, 12 runs (spin-polarised): from 11 s (20 atoms, 32 k-points, light settings) to 62 s (40 atoms, 80 k-points) on 16 vCPUs, summing to 7.9 min.", "r²SCAN single point, 4 runs (20 atoms, 24 k-points, spin-polarised, light settings): 37 to 85 s each on 4 vCPUs, summing to 4.0 min.", "r²SCAN relaxation (20 atoms, 36 k-points, spin-polarised, 10 steps): 3.6 min on 16 vCPUs (Intel Xeon).", "r²SCAN single point with band energies, 3 runs (20 atoms, spin-polarised): from 18 s (24 k-points, bands at 18 k-points) to 1.7 min (160 k-points, bands at 147 k-points) on 16 vCPUs (AMD EPYC), summing to 3.2 min.", "r²SCAN+SOC single point with band energies, 2 runs (20 atoms, 24 k-points): 4.3 min (bands at 18 k-points) and 12 min (with a search for the band edges over many further k-points) on 16 vCPUs.", "Together these used 8.6 vCPU-hours."]}}